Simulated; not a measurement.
{"material": "monolayer MoTe₂ on CoSi₂(110)", "family": "contacts to monolayer semiconductors", "design": {"channel": "MoTe2", "contact": "CoSi2", "face": "(110)"}, "system": "monolayer MoTe₂ on CoSi₂(110)", "channel": "MoTe₂", "contact": "CoSi₂", "contact_structure": "fluorite", "contact_face": "(110)", "method": "One unstrained sheet on a slab of the contact, relaxed in r²SCAN+rVV10 by our DFT code, with 0.1 eV of Gaussian smearing, from a structure that the learned potential PET-MAD had chosen and relaxed. The free sheet's HSE06 band edges, with spin–orbit shifts from r²SCAN in VASP, are placed by the electrostatic potential at the sheet's innermost atoms. The values are the cells' weighted mean.", "check_against_measurements": {"summary": "Against published spectra of 18 monolayers on clean conductors (such as those of Bruix et al.), hole barriers were 0.20 eV off (root mean square, and 0.64 at worst), and the change from one channel to another 0.13 eV off, while three monolayer transistors' electron barriers (Xing et al. and Liu et al.) were 0.16 to 0.63 eV under the calculated ones. The change from one contact to another is much less sure: in those spectra it was 0.23 eV off, no better than predicting no change (0.20), and in devices, mostly of thicker flakes that were calculated as one sheet, it was 0.34 eV off against 0.42, a gain that rests on one laboratory's series, with only 5 of 14 large calculated changes measured at half their size or more. One more measured contact gave no result, as its relaxation didn't settle. A later comparison, with one spectrum each of MoSSe, WSSe, PtTe₂, phosphorene, arsenene and PbI₂ (such as that of Sakano et al.), was worse: their hole barriers were 0.38 eV off (0.73 for phosphorene), and a change of channel 0.41 eV, against 0.73 for predicting none. Beyond those, only the dichalcogenides of Mo and W, PtSe₂, InSe and GaSe were compared. The other properties, the metallic compounds and most of the other contacts weren't.", "properties": {"electron barrier": {"bar": "missed, with an error of 0.23 eV in a change of contact in spectra, against 0.20 for predicting no change, though it met the bar in devices and, over all the spectra, for a change of channel", "least_change_taken_as_resolved": "0.45 eV"}, "hole barrier": {"bar": "missed, with an error of 0.23 eV in a change of contact in spectra, against 0.20 for predicting no change, though it met the bar in devices and, over all the spectra, for a change of channel", "least_change_taken_as_resolved": "0.45 eV"}}, "failed": {"a barrier's change between two contacts, against spectra": "an error in a change of 0.23 eV, against a bar of 0.40 and 0.20 for predicting no change, though it beat that against devices"}}, "limits": "This is an ideal, clean and static contact to an undoped sheet, unlike a metal that is evaporated straight onto one. The free sheet's edges are moved rigidly, which leaves out the contact's screening of the gap and the mixing of their states. Barriers read from transistors can be far lower. Only pure Fe, Co and Ni have spin, and no charge density wave is looked for, though a contact's free top layer can relax into one. The sheet can shift one thin slab's work function by up to about 0.3 eV.", "caution": "Some of these results are doubtful; see the notes after them.", "definitions": "The electron barrier is the sheet's conduction edge less the Fermi level, and the hole barrier the Fermi level less its valence edge. The spacing is between the two facing planes of atoms. The work of separation parts the two without letting either relax.", "free_sheet": {"structure": "2H", "lattice_A": [3.539, 3.539], "ionisation_energy_eV": 5.079, "electron_affinity_eV": 3.703}, "values": {"electron_barrier_eV": 0.516, "hole_barrier_eV": 0.859, "work_function_of_slab_underside_eV": 5.087, "vacuum_level_change_on_adding_sheet_eV": -0.928, "rigid_work_of_separation_J_per_m2": 0.872, "spacing_between_outer_planes_A": 2.624}, "cells": [{"contact_thickness": "5 planes", "contact_strains": [0.0318, -0.0324], "area_A2": 119.3, "weight": 0.5, "values": {"electron_barrier_eV": 0.515, "hole_barrier_eV": 0.861, "work_function_of_slab_underside_eV": 5.099, "vacuum_level_change_on_adding_sheet_eV": -0.941, "rigid_work_of_separation_J_per_m2": 0.871, "spacing_between_outer_planes_A": 2.622}, "largest_force_eV_per_A": 0.013, "structure_from_learned_potential": {"cell_A": [[-1.769, 9.194, 0.0], [-12.386, -3.065, 0.0], [0.0, 0.0, 27.842]], "symbols": ["Mo", "Te", "Te", "Mo", "Te", "Te", "Mo", "Te", "Te", "Mo", "Te", "Te", "Mo", "Te", "Te", "Mo", "Te", "Te", "Mo", "Te", "Te", "Mo", "Te", "Te", "Mo", "Te", "Te", "Mo", "Te", "Te", "Mo", "Te", "Te", "Si", "Si", "Si", "Si", "Si", "Si", "Co", "Co", "Co", "Co", "Co", "Co", "Si", "Si", "Si", "Si", "Si", "Si", "Si", "Si", "Si", "Si", "Si", "Si", "Co", "Co", "Co", "Co", "Co", "Co", "Si", "Si", "Si", "Si", "Si", "Si", "Si", "Si", "Si", "Si", "Si", "Si", "Co", "Co", "Co", "Co", "Co", "Co", "Si", "Si", "Si", "Si", "Si", "Si", "Si", "Si", "Si", "Si", "Si", "Si", "Co", "Co", "Co", "Co", "Co", "Co", "Si", "Si", "Si", "Si", "Si", "Si", "Si", "Si", "Si", "Si", "Si", "Si", "Co", "Co", "Co", "Co", "Co", "Co", "Si", "Si", "Si", "Si", "Si", "Si"], "positions_A": [[-15.916, 5.459, 19.011], [-15.949, 7.508, 20.82], [-15.95, 7.527, 17.291], [-17.74, 8.547, 19.055], [-17.757, 10.606, 20.807], [-17.701, 10.535, 17.183], [-12.442, 5.506, 19.024], [-12.419, 7.552, 20.833], [-12.404, 7.536, 17.211], [-14.163, 8.549, 19.032], [-14.194, 10.598, 20.82], [-14.171, 10.588, 17.274], [-15.972, 11.599, 19.015], [-15.955, 13.638, 20.824], [-15.912, 13.598, 17.177], [-8.892, 5.546, 19.05], [-8.923, 7.588, 20.842], [-8.916, 7.6, 17.295], [-10.691, 8.646, 19.028], [-10.658, 10.672, 20.837], [-10.674, 10.69, 17.196], [-12.416, 11.653, 19.038], [-12.435, 13.696, 20.831], [-12.417, 13.701, 17.276], [-5.345, 5.52, 18.975], [-5.33, 7.534, 20.804], [-5.355, 7.63, 17.223], [-7.134, 8.575, 19.066], [-7.17, 10.645, 20.822], [-7.154, 10.626, 17.298], [-8.944, 11.736, 19.005], [-8.875, 13.738, 20.816], [-8.924, 13.813, 17.163], [-3.225, 5.685, 14.479], [-9.387, 4.02, 14.45], [-4.682, 2.034, 14.481], [0.029, 0.03, 14.45], [-10.872, 0.487, 14.442], [-7.906, 7.589, 14.466], [-8.98, 1.746, 14.691], [-2.827, 3.386, 14.6], [-10.475, -1.766, 14.7], [-7.493, 5.287, 14.652], [-4.257, -0.285, 14.572], [-1.347, 6.969, 14.666], [-11.832, 5.161, 14.458], [-5.629, 6.591, 14.47], [-0.939, 4.68, 14.461], [-8.579, -0.507, 14.444], [-7.098, 3.023, 14.45], [-2.404, 1.069, 14.468], [-3.096, -0.766, 12.693], [-9.289, -2.298, 12.693], [-6.34, 4.852, 12.693], [-1.622, 2.809, 12.693], [-12.533, 3.32, 12.693], [-7.815, 1.277, 12.693], [-10.616, 4.597, 12.666], [-4.424, 6.129, 12.666], [-12.091, 1.022, 12.666], [-7.372, -1.022, 12.666], [-5.898, 2.554, 12.666], [-1.18, 0.511, 12.666], [-11.648, -1.277, 12.693], [-5.456, 0.255, 12.693], [-2.507, 7.406, 12.693], [-10.174, 2.298, 12.693], [-8.7, 5.874, 12.693], [-3.981, 3.831, 12.693], [-4.718, 2.043, 10.776], [-10.911, 0.511, 10.776], [-7.962, 7.662, 10.776], [-3.244, 5.619, 10.776], [-14.155, 6.129, 10.776], [-9.437, 4.086, 10.776], [-10.469, -1.788, 10.778], [-4.276, -0.255, 10.778], [-1.327, 6.896, 10.778], [-8.994, 1.788, 10.778], [-7.52, 5.363, 10.778], [-2.802, 3.32, 10.778], [-0.885, 4.597, 10.776], [-7.078, 3.065, 10.776], [-2.359, 1.022, 10.776], [-11.796, 5.108, 10.776], [-8.552, -0.511, 10.776], [-5.603, 6.64, 10.776], [-6.34, 4.852, 8.851], [-12.533, 3.32, 8.851], [-7.815, 1.277, 8.851], [-3.096, -0.766, 8.851], [-1.622, 2.809, 8.851], [-9.289, -2.298, 8.851], [-12.091, 1.022, 8.916], [-5.898, 2.554, 8.916], [-1.18, 0.511, 8.916], [-10.616, 4.597, 8.916], [-7.372, -1.022, 8.916], [-4.424, 6.129, 8.916], [-2.507, 7.406, 8.851], [-8.7, 5.874, 8.851], [-3.981, 3.831, 8.851], [-11.648, -1.277, 8.851], [-10.174, 2.298, 8.851], [-5.456, 0.255, 8.851], [-6.193, -1.532, 7.033], [0.0, 0.0, 7.033], [-9.437, 4.086, 7.033], [-4.718, 2.043, 7.033], [-3.244, 5.619, 7.033], [-10.911, 0.511, 7.033], [-1.327, 6.896, 7.0], [-7.52, 5.363, 7.0], [-2.802, 3.32, 7.0], [-10.469, -1.788, 7.0], [-8.994, 1.788, 7.0], [-4.276, -0.255, 7.0], [-2.359, 1.022, 7.033], [-8.552, -0.511, 7.033], [-5.603, 6.64, 7.033], [-13.27, 1.532, 7.033], [-11.796, 5.108, 7.033], [-7.078, 3.065, 7.033]]}, "structure_after_dft": {"cell_A": [[-1.769, 9.194, 0.0], [-12.386, -3.065, 0.0], [0.0, 0.0, 27.842]], "symbols": ["Mo", "Te", "Te", "Mo", "Te", "Te", "Mo", "Te", "Te", "Mo", "Te", "Te", "Mo", "Te", "Te", "Mo", "Te", "Te", "Mo", "Te", "Te", "Mo", "Te", "Te", "Mo", "Te", "Te", "Mo", "Te", "Te", "Mo", "Te", "Te", "Si", "Si", "Si", "Si", "Si", "Si", "Co", "Co", "Co", "Co", "Co", "Co", "Si", "Si", "Si", "Si", "Si", "Si", "Si", "Si", "Si", "Si", "Si", "Si", "Co", "Co", "Co", "Co", "Co", "Co", "Si", "Si", "Si", "Si", "Si", "Si", "Si", "Si", "Si", "Si", "Si", "Si", "Co", "Co", "Co", "Co", "Co", "Co", "Si", "Si", "Si", "Si", "Si", "Si", "Si", "Si", "Si", "Si", "Si", "Si", "Co", "Co", "Co", "Co", "Co", "Co", "Si", "Si", "Si", "Si", "Si", "Si", "Si", "Si", "Si", "Si", "Si", "Si", "Co", "Co", "Co", "Co", "Co", "Co", "Si", "Si", "Si", "Si", "Si", "Si"], "positions_A": [[-15.963, 5.461, 18.933], [-15.974, 7.511, 20.738], [-15.962, 7.513, 17.205], [-17.773, 8.528, 18.965], [-17.78, 10.59, 20.72], [-17.722, 10.519, 17.088], [-12.443, 5.494, 18.969], [-12.448, 7.554, 20.76], [-12.419, 7.537, 17.183], [-14.195, 8.57, 18.955], [-14.221, 10.604, 20.766], [-14.182, 10.588, 17.17], [-15.984, 11.564, 18.94], [-15.986, 13.623, 20.734], [-15.931, 13.586, 17.143], [-8.942, 5.578, 18.986], [-8.939, 7.603, 20.796], [-8.944, 7.616, 17.194], [-10.691, 8.633, 18.979], [-10.683, 10.685, 20.764], [-10.691, 10.702, 17.182], [-12.463, 11.677, 18.976], [-12.457, 13.708, 20.789], [-12.439, 13.709, 17.184], [-5.342, 5.548, 18.902], [-5.36, 7.552, 20.734], [-5.383, 7.658, 17.121], [-7.168, 8.596, 18.992], [-7.178, 10.646, 20.767], [-7.193, 10.636, 17.195], [-8.932, 11.728, 18.958], [-8.891, 13.766, 20.73], [-8.939, 13.827, 17.147], [-3.247, 5.689, 14.51], [-9.378, 4.019, 14.48], [-4.675, 2.017, 14.505], [0.032, 0.022, 14.452], [-10.872, 0.487, 14.46], [-7.874, 7.577, 14.482], [-8.983, 1.742, 14.702], [-2.832, 3.387, 14.615], [-10.478, -1.766, 14.706], [-7.49, 5.285, 14.676], [-4.237, -0.292, 14.61], [-1.351, 6.973, 14.68], [-11.845, 5.16, 14.474], [-5.606, 6.577, 14.502], [-0.97, 4.682, 14.486], [-8.593, -0.5, 14.449], [-7.098, 3.028, 14.462], [-2.404, 1.087, 14.518], [-3.096, -0.766, 12.704], [-9.289, -2.298, 12.704], [-6.34, 4.852, 12.704], [-1.622, 2.809, 12.704], [-12.533, 3.32, 12.704], [-7.815, 1.277, 12.704], [-10.616, 4.597, 12.707], [-4.424, 6.129, 12.707], [-12.091, 1.022, 12.707], [-7.372, -1.022, 12.707], [-5.898, 2.554, 12.707], [-1.18, 0.511, 12.707], [-11.648, -1.277, 12.704], [-5.456, 0.255, 12.704], [-2.507, 7.406, 12.704], [-10.174, 2.298, 12.704], [-8.7, 5.874, 12.704], [-3.981, 3.831, 12.704], [-4.718, 2.043, 10.806], [-10.911, 0.511, 10.806], [-7.962, 7.662, 10.806], [-3.244, 5.619, 10.806], [-14.155, 6.129, 10.806], [-9.437, 4.086, 10.806], [-10.469, -1.788, 10.811], [-4.276, -0.255, 10.811], [-1.327, 6.896, 10.811], [-8.994, 1.788, 10.811], [-7.52, 5.363, 10.811], [-2.802, 3.32, 10.811], [-0.885, 4.597, 10.806], [-7.078, 3.065, 10.806], [-2.359, 1.022, 10.806], [-11.796, 5.108, 10.806], [-8.552, -0.511, 10.806], [-5.603, 6.64, 10.806], [-6.34, 4.852, 8.885], [-12.533, 3.32, 8.885], [-7.815, 1.277, 8.885], [-3.096, -0.766, 8.885], [-1.622, 2.809, 8.885], [-9.289, -2.298, 8.885], [-12.091, 1.022, 8.947], [-5.898, 2.554, 8.947], [-1.18, 0.511, 8.947], [-10.616, 4.597, 8.947], [-7.372, -1.022, 8.947], [-4.424, 6.129, 8.947], [-2.507, 7.406, 8.885], [-8.7, 5.874, 8.885], [-3.981, 3.831, 8.885], [-11.648, -1.277, 8.885], [-10.174, 2.298, 8.885], [-5.456, 0.255, 8.885], [-6.193, -1.532, 7.059], [0.0, 0.0, 7.059], [-9.437, 4.086, 7.059], [-4.718, 2.043, 7.059], [-3.244, 5.619, 7.059], [-10.911, 0.511, 7.059], [-1.327, 6.896, 7.021], [-7.52, 5.363, 7.021], [-2.802, 3.32, 7.021], [-10.469, -1.788, 7.021], [-8.994, 1.788, 7.021], [-4.276, -0.255, 7.021], [-2.359, 1.022, 7.059], [-8.552, -0.511, 7.059], [-5.603, 6.64, 7.059], [-13.27, 1.532, 7.059], [-11.796, 5.108, 7.059], [-7.078, 3.065, 7.059]]}}, {"contact_thickness": "6 planes", "contact_strains": [0.0318, -0.0324], "area_A2": 119.3, "weight": 0.5, "values": {"electron_barrier_eV": 0.518, "hole_barrier_eV": 0.858, "work_function_of_slab_underside_eV": 5.074, "vacuum_level_change_on_adding_sheet_eV": -0.914, "rigid_work_of_separation_J_per_m2": 0.872, "spacing_between_outer_planes_A": 2.626}, "largest_force_eV_per_A": 0.027, "structure_from_learned_potential": {"cell_A": [[-1.769, 9.194, 0.0], [-12.386, -3.065, 0.0], [0.0, 0.0, 29.779]], "symbols": ["Mo", "Te", "Te", "Mo", "Te", "Te", "Mo", "Te", "Te", "Mo", "Te", "Te", "Mo", "Te", "Te", "Mo", "Te", "Te", "Mo", "Te", "Te", "Mo", "Te", "Te", "Mo", "Te", "Te", "Mo", "Te", "Te", "Mo", "Te", "Te", "Si", "Si", "Si", "Si", "Si", "Si", "Co", "Co", "Co", "Co", "Co", "Co", "Si", "Si", "Si", "Si", "Si", "Si", "Si", "Si", "Si", "Si", "Si", "Si", "Co", "Co", "Co", "Co", "Co", "Co", "Si", "Si", "Si", "Si", "Si", "Si", "Si", "Si", "Si", "Si", "Si", "Si", "Co", "Co", "Co", "Co", "Co", "Co", "Si", "Si", "Si", "Si", "Si", "Si", "Si", "Si", "Si", "Si", "Si", "Si", "Co", "Co", "Co", "Co", "Co", "Co", "Si", "Si", "Si", "Si", "Si", "Si", "Si", "Si", "Si", "Si", "Si", "Si", "Co", "Co", "Co", "Co", "Co", "Co", "Si", "Si", "Si", "Si", "Si", "Si", "Co", "Co", "Co", "Co", "Co", "Co", "Si", "Si", "Si", "Si", "Si", "Si", "Si", "Si", "Si", "Si", "Si", "Si"], "positions_A": [[-9.793, 0.918, 20.995], [-9.813, 2.981, 22.741], [-9.758, 2.908, 19.129], [-11.56, 4.031, 20.908], [-11.536, 6.04, 22.74], [-11.569, 6.14, 19.15], [-6.212, 0.918, 20.965], [-6.244, 2.966, 22.755], [-6.222, 2.958, 19.212], [-8.023, 3.97, 20.953], [-8.009, 6.011, 22.756], [-7.965, 5.963, 19.107], [-9.74, 7.027, 20.94], [-9.767, 9.073, 22.753], [-9.773, 9.099, 19.223], [-2.742, 1.012, 20.962], [-2.709, 3.039, 22.772], [-2.726, 3.055, 19.126], [-4.465, 4.021, 20.973], [-4.487, 6.065, 22.766], [-4.467, 6.069, 19.215], [-6.264, 7.066, 20.956], [-6.239, 9.112, 22.766], [-6.224, 9.094, 19.138], [0.815, 0.95, 21.005], [0.778, 3.019, 22.761], [0.794, 3.0, 19.236], [-0.997, 4.106, 20.941], [-0.927, 6.11, 22.751], [-0.98, 6.183, 19.097], [-2.712, 7.113, 20.987], [-2.744, 9.155, 22.779], [-2.734, 9.166, 19.233], [-3.201, 5.561, 16.364], [-9.428, 4.153, 16.391], [-4.687, 2.026, 16.356], [0.049, -0.068, 16.377], [-10.882, 0.502, 16.393], [-7.947, 7.696, 16.367], [-9.017, 1.849, 16.527], [-2.788, 3.284, 16.619], [-10.447, -1.824, 16.509], [-7.542, 5.436, 16.592], [-4.284, -0.23, 16.626], [-1.301, 6.822, 16.584], [-11.809, 5.052, 16.381], [-5.636, 6.691, 16.371], [-0.894, 4.557, 16.364], [-8.587, -0.477, 16.381], [-7.126, 3.141, 16.375], [-2.38, 1.027, 16.357], [-3.096, -0.766, 14.627], [-9.289, -2.298, 14.627], [-6.34, 4.852, 14.627], [-1.622, 2.809, 14.627], [-12.533, 3.32, 14.627], [-7.815, 1.277, 14.627], [-10.616, 4.597, 14.556], [-4.424, 6.129, 14.556], [-12.091, 1.022, 14.556], [-7.372, -1.022, 14.556], [-5.898, 2.554, 14.556], [-1.18, 0.511, 14.556], [-11.648, -1.277, 14.627], [-5.456, 0.255, 14.627], [-2.507, 7.406, 14.627], [-10.174, 2.298, 14.627], [-8.7, 5.874, 14.627], [-3.981, 3.831, 14.627], [-4.718, 2.043, 12.654], [-10.911, 0.511, 12.654], [-7.962, 7.662, 12.654], [-3.244, 5.619, 12.654], [-14.155, 6.129, 12.654], [-9.437, 4.086, 12.654], [-10.469, -1.788, 12.737], [-4.276, -0.255, 12.737], [-1.327, 6.896, 12.737], [-8.994, 1.788, 12.737], [-7.52, 5.363, 12.737], [-2.802, 3.32, 12.737], [-0.885, 4.597, 12.654], [-7.078, 3.065, 12.654], [-2.359, 1.022, 12.654], [-11.796, 5.108, 12.654], [-8.552, -0.511, 12.654], [-5.603, 6.64, 12.654], [-6.34, 4.852, 10.828], [-12.533, 3.32, 10.828], [-7.815, 1.277, 10.828], [-3.096, -0.766, 10.828], [-1.622, 2.809, 10.828], [-9.289, -2.298, 10.828], [-12.091, 1.022, 10.746], [-5.898, 2.554, 10.746], [-1.18, 0.511, 10.746], [-10.616, 4.597, 10.746], [-7.372, -1.022, 10.746], [-4.424, 6.129, 10.746], [-2.507, 7.406, 10.828], [-8.7, 5.874, 10.828], [-3.981, 3.831, 10.828], [-11.648, -1.277, 10.828], [-10.174, 2.298, 10.828], [-5.456, 0.255, 10.828], [-6.193, -1.532, 8.846], [0.0, 0.0, 8.846], [-9.437, 4.086, 8.846], [-4.718, 2.043, 8.846], [-3.244, 5.619, 8.846], [-10.911, 0.511, 8.846], [-1.327, 6.896, 8.949], [-7.52, 5.363, 8.949], [-2.802, 3.32, 8.949], [-10.469, -1.788, 8.949], [-8.994, 1.788, 8.949], [-4.276, -0.255, 8.949], [-2.359, 1.022, 8.846], [-8.552, -0.511, 8.846], [-5.603, 6.64, 8.846], [-13.27, 1.532, 8.846], [-11.796, 5.108, 8.846], [-7.078, 3.065, 8.846], [-1.18, 0.511, 7.0], [-7.372, -1.022, 7.0], [-4.424, 6.129, 7.0], [-12.091, 1.022, 7.0], [-10.616, 4.597, 7.0], [-5.898, 2.554, 7.0], [-3.981, 3.831, 7.053], [-10.174, 2.298, 7.053], [-5.456, 0.255, 7.053], [-2.507, 7.406, 7.053], [-11.648, -1.277, 7.053], [-8.7, 5.874, 7.053], [-7.815, 1.277, 7.053], [-1.622, 2.809, 7.053], [-9.289, -2.298, 7.053], [-6.34, 4.852, 7.053], [-3.096, -0.766, 7.053], [-12.533, 3.32, 7.053]]}, "structure_after_dft": {"cell_A": [[-1.769, 9.194, 0.0], [-12.386, -3.065, 0.0], [0.0, 0.0, 29.779]], "symbols": ["Mo", "Te", "Te", "Mo", "Te", "Te", "Mo", "Te", "Te", "Mo", "Te", "Te", "Mo", "Te", "Te", "Mo", "Te", "Te", "Mo", "Te", "Te", "Mo", "Te", "Te", "Mo", "Te", "Te", "Mo", "Te", "Te", "Mo", "Te", "Te", "Si", "Si", "Si", "Si", "Si", "Si", "Co", "Co", "Co", "Co", "Co", "Co", "Si", "Si", "Si", "Si", "Si", "Si", "Si", "Si", "Si", "Si", "Si", "Si", "Co", "Co", "Co", "Co", "Co", "Co", "Si", "Si", "Si", "Si", "Si", "Si", "Si", "Si", "Si", "Si", "Si", "Si", "Co", "Co", "Co", "Co", "Co", "Co", "Si", "Si", "Si", "Si", "Si", "Si", "Si", "Si", "Si", "Si", "Si", "Si", "Co", "Co", "Co", "Co", "Co", "Co", "Si", "Si", "Si", "Si", "Si", "Si", "Si", "Si", "Si", "Si", "Si", "Si", "Co", "Co", "Co", "Co", "Co", "Co", "Si", "Si", "Si", "Si", "Si", "Si", "Co", "Co", "Co", "Co", "Co", "Co", "Si", "Si", "Si", "Si", "Si", "Si", "Si", "Si", "Si", "Si", "Si", "Si"], "positions_A": [[-9.823, 0.89, 20.886], [-9.831, 2.958, 22.634], [-9.77, 2.881, 19.007], [-11.545, 4.052, 20.811], [-11.563, 6.052, 22.647], [-11.595, 6.172, 19.03], [-6.246, 0.938, 20.872], [-6.27, 2.969, 22.686], [-6.229, 2.955, 19.09], [-8.031, 3.926, 20.856], [-8.038, 5.987, 22.647], [-7.979, 5.95, 19.058], [-9.783, 7.028, 20.846], [-9.79, 9.072, 22.658], [-9.781, 9.079, 19.119], [-2.738, 0.996, 20.899], [-2.732, 3.048, 22.685], [-2.74, 3.064, 19.102], [-4.511, 4.042, 20.897], [-4.505, 6.073, 22.71], [-4.486, 6.072, 19.107], [-6.26, 7.046, 20.887], [-6.268, 9.11, 22.675], [-6.236, 9.093, 19.102], [0.779, 0.967, 20.913], [0.772, 3.013, 22.692], [0.755, 3.004, 19.12], [-0.982, 4.091, 20.879], [-0.934, 6.136, 22.643], [-0.988, 6.19, 19.064], [-2.76, 7.137, 20.904], [-2.757, 9.16, 22.717], [-2.762, 9.174, 19.117], [-3.186, 5.555, 16.385], [-9.447, 4.162, 16.421], [-4.682, 2.023, 16.368], [0.087, -0.082, 16.394], [-10.872, 0.484, 16.415], [-7.935, 7.685, 16.362], [-9.025, 1.854, 16.541], [-2.791, 3.278, 16.627], [-10.427, -1.829, 16.545], [-7.544, 5.444, 16.604], [-4.288, -0.23, 16.63], [-1.298, 6.819, 16.6], [-11.791, 5.04, 16.41], [-5.65, 6.692, 16.383], [-0.9, 4.563, 16.373], [-8.595, -0.453, 16.424], [-7.162, 3.148, 16.395], [-2.398, 1.033, 16.358], [-3.096, -0.766, 14.629], [-9.289, -2.298, 14.629], [-6.34, 4.852, 14.629], [-1.622, 2.809, 14.629], [-12.533, 3.32, 14.629], [-7.815, 1.277, 14.629], [-10.616, 4.597, 14.608], [-4.424, 6.129, 14.608], [-12.091, 1.022, 14.608], [-7.372, -1.022, 14.608], [-5.898, 2.554, 14.608], [-1.18, 0.511, 14.608], [-11.648, -1.277, 14.629], [-5.456, 0.255, 14.629], [-2.507, 7.406, 14.629], [-10.174, 2.298, 14.629], [-8.7, 5.874, 14.629], [-3.981, 3.831, 14.629], [-4.718, 2.043, 12.697], [-10.911, 0.511, 12.697], [-7.962, 7.662, 12.697], [-3.244, 5.619, 12.697], [-14.155, 6.129, 12.697], [-9.437, 4.086, 12.697], [-10.469, -1.788, 12.749], [-4.276, -0.255, 12.749], [-1.327, 6.896, 12.749], [-8.994, 1.788, 12.749], [-7.52, 5.363, 12.749], [-2.802, 3.32, 12.749], [-0.885, 4.597, 12.697], [-7.078, 3.065, 12.697], [-2.359, 1.022, 12.697], [-11.796, 5.108, 12.697], [-8.552, -0.511, 12.697], [-5.603, 6.64, 12.697], [-6.34, 4.852, 10.846], [-12.533, 3.32, 10.846], [-7.815, 1.277, 10.846], [-3.096, -0.766, 10.846], [-1.622, 2.809, 10.846], [-9.289, -2.298, 10.846], [-12.091, 1.022, 10.802], [-5.898, 2.554, 10.802], [-1.18, 0.511, 10.802], [-10.616, 4.597, 10.802], [-7.372, -1.022, 10.802], [-4.424, 6.129, 10.802], [-2.507, 7.406, 10.846], [-8.7, 5.874, 10.846], [-3.981, 3.831, 10.846], [-11.648, -1.277, 10.846], [-10.174, 2.298, 10.846], [-5.456, 0.255, 10.846], [-6.193, -1.532, 8.893], [0.0, 0.0, 8.893], [-9.437, 4.086, 8.893], [-4.718, 2.043, 8.893], [-3.244, 5.619, 8.893], [-10.911, 0.511, 8.893], [-1.327, 6.896, 8.969], [-7.52, 5.363, 8.969], [-2.802, 3.32, 8.969], [-10.469, -1.788, 8.969], [-8.994, 1.788, 8.969], [-4.276, -0.255, 8.969], [-2.359, 1.022, 8.893], [-8.552, -0.511, 8.893], [-5.603, 6.64, 8.893], [-13.27, 1.532, 8.893], [-11.796, 5.108, 8.893], [-7.078, 3.065, 8.893], [-1.18, 0.511, 7.029], [-7.372, -1.022, 7.029], [-4.424, 6.129, 7.029], [-12.091, 1.022, 7.029], [-10.616, 4.597, 7.029], [-5.898, 2.554, 7.029], [-3.981, 3.831, 7.084], [-10.174, 2.298, 7.084], [-5.456, 0.255, 7.084], [-2.507, 7.406, 7.084], [-11.648, -1.277, 7.084], [-8.7, 5.874, 7.084], [-7.815, 1.277, 7.084], [-1.622, 2.809, 7.084], [-9.289, -2.298, 7.084], [-6.34, 4.852, 7.084], [-3.096, -0.766, 7.084], [-12.533, 3.32, 7.084]]}}], "notes_on_the_results": {"notes": ["some of the sheet's atoms lie about a bond's length from the contact's, so mixed states may lie in its gap"]}, "run_times": ["starting structure from the learned potential PET-MAD, 2 runs (123 to 141 atoms): 92 to 110 s each on 16 vCPUs (AMD EPYC).", "r²SCAN+rVV10 relaxation in our DFT code, 2 runs (123 to 141 atoms): 420 to 808 s each on 60 vCPUs (AMD EPYC, Intel Xeon).", "r²SCAN+rVV10 single point in our DFT code, 2 runs (123 to 141 atoms): 162 to 242 s each on 60 vCPUs (AMD EPYC).", "r²SCAN+rVV10 single points on the whole and its two parts in our DFT code, 2 runs (123 to 141 atoms): 258 to 284 s each on 60 vCPUs (Intel Xeon)."]}